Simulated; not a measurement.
{"formula": "AuSO4", "space_group": "P-1", "property": "electric field gradients and quadrupole couplings", "method": {"name": "r²SCAN+rVV10", "program": "dft", "known_error": "These runs use's own PAW data, which differ from the ground state's."}, "notes": ["The gradients are for atoms at rest. Vzz is the tensor's principal value of largest size. A coupling is the size of eQVzz/h, for the isotope's tabulated quadrupole moment Q (Stone, IAEA, INDC(NDS)-0833, 2021). A site's number counts its element's sites in the structure's order.", "Spin–orbit coupling is left out, which can move the gradients at and beside Au. In our tests it moved some heavy elements' by next to nothing, and Bi's in Bi₂Se₃ by over half."], "caution": "Some of these results are doubtful; see the notes after them.", "structure": {"cell": {"a": 4.756, "b": 4.938, "c": 8.266, "alpha": 72.98, "beta": 73.05, "gamma": 68.97}, "sites": [["Au", "1a", 0, 0, 0], ["Au", "1h", 0.5, 0.5, 0.5], ["S", "2i", 0.1636, 0.4146, 0.2627], ["O", "2i", 0.1271, 0.736, 0.2266], ["O", "2i", 0.1486, 0.6412, 0.6918], ["O", "2i", 0.2821, 0.2832, 0.431], ["O", "2i", 0.3495, 0.2614, 0.1277]], "relaxed_in": "r²SCAN+rVV10", "starting_structure": "a calculated one from the Alexandria database"}, "values": {"sites": {"Au1": {"Vzz_1e21_V_per_m2": -23.8, "asymmetry": 0.44, "Vzz_axis": "towards a neighbouring O", "isotope": "197Au", "quadrupole_coupling_size_MHz": 315, "highest_NQR_line_MHz": 162}, "Au2": {"Vzz_1e21_V_per_m2": 5.95, "asymmetry": 0.73, "Vzz_axis": "at 18° to its shortest bond (to O)", "isotope": "197Au", "quadrupole_coupling_size_MHz": 78.7, "highest_NQR_line_MHz": 42.8}, "S": {"Vzz_1e21_V_per_m2": -4.84, "asymmetry": 0.44, "isotope": "33S", "quadrupole_coupling_size_MHz": 8.13, "highest_NQR_line_MHz": 4.19}, "O1": {"Vzz_1e21_V_per_m2": 13.1, "asymmetry": 0.58, "isotope": "17O", "quadrupole_coupling_size_MHz": 8.11, "highest_NQR_line_MHz": 2.3}, "O2": {"Vzz_1e21_V_per_m2": 14.9, "asymmetry": 0.72, "isotope": "17O", "quadrupole_coupling_size_MHz": 9.25, "highest_NQR_line_MHz": 2.57}, "O3": {"Vzz_1e21_V_per_m2": 15.1, "asymmetry": 0.91, "isotope": "17O", "quadrupole_coupling_size_MHz": 9.33, "highest_NQR_line_MHz": 2.51}, "O4": {"Vzz_1e21_V_per_m2": 11.5, "asymmetry": 0.18, "isotope": "17O", "quadrupole_coupling_size_MHz": 7.11, "highest_NQR_line_MHz": 2.12}}}, "ground_state": {"method": "r²SCAN+rVV10", "program": "dft", "energy_above_hull_meV_per_atom": 61, "magnetic_order": "none"}, "notes_on_the_results": {"notes": ["By Löwdin's projections in the DFT code, Au1's d orbitals hold 9.63 electrons, and dxy + dx²−y² − (dxz + dyz)/2 − dz² is +0.32, with z along the axis of Vzz; Au2's d orbitals hold 9.01 electrons, and dxy + dx²−y² − (dxz + dyz)/2 − dz² is +0.34, with z along the axis of Vzz. These counts move charge from anions to cations, so they compare only between sites with like neighbours, and to about 0.03 electron. A positive imbalance makes Vzz more positive, but uneven p orbitals, which aren't counted, often outweigh it.", "The gradient at Au1 and Au2 is less sure than the known error says. Those of linear gold(I) were 11 to 38% too small, and those of square-planar gold(III) up to 1.9 mm/s off, most of all where the measured one is near zero.", "Where the asymmetry is near 1, Vzz's sign and axis say little.", "The remaining notes are on the crystal's structure and ground state.", "The crystal lies 61 meV per atom above another structure of this formula, a measured one (COD 1510264) in space group Pbca.", "In r²SCAN+rVV10, a gap as narrow as this crystal's is often half the real one, or less."]}, "run_times": {"this_property": ["r²SCAN+rVV10 single point with electric field gradients (12 atoms, 224 k-points): 24 s on 4 vCPUs (Intel Xeon).", "r²SCAN+rVV10 single point (12 atoms, 224 k-points): 13 s on 16 vCPUs (AMD EPYC).", "Together these used 5.1 vCPU-minutes."]}}